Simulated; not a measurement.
{"series": "exchange with a surface group, as the crystal changes (reaction: H₂(g) + Cl* → H* + HCl(g); face: (110); cover of the other sites: Cl)", "what_changes": "the crystal", "about": "These values are gathered from the members' own records, and the series may have further members that aren't given here. A pair of members is compared in the methods that have both. The methods disagree on it if two put it in opposite orders, each by more than any stated margin, and it's otherwise too close to tell if one is within that margin. Signs are counted likewise. A percentage is null where the mean size is within the margin. Agreement between methods doesn't show that they're right.", "quantities": [{"quantity": "the barrier from the lowest earlier minimum on the surface to the saddle, in eV", "methods_and_checks": ["Plane-wave PAW DFT on slabs in the DFT code, with no zero-point terms. A learned potential proposed the structures, r²SCAN+rVV10 converged them, and any other method is a single point on those. This sort of step hasn't been checked against measurements. Where 17 of our saddles' energies from the gas were set against experiments, mostly for small molecules on silicon and metals, r²SCAN+rVV10 was off by 0.38 eV on average (70% of their mean size), and too low in 16. On the same structures the error was 0.30 eV (55%) in rev-vdW-DF2, 0.28 eV (51%) in RPBE. RPBE has no dispersion term, so can put a state that dispersion binds, as it does a large adsorbed molecule, far too high. The methods' agreement is therefore also counted without it. A value “on a cluster” is a hybrid's on the slab, corrected to the named method on a cluster that is cut from it, and so isn't independent of that hybrid's."], "members": [{"member": "Ge, at a surface Ge atom", "note": "Its own record lists a doubt.", "r²SCAN+rVV10": 1.74, "CCSD(T) on a cluster": 2.13, "HSE06-D3(BJ)": 1.8, "rev-vdW-DF2": 1.62, "RPBE": 1.77, "ωB97M-V": 2.05}, {"member": "Si, at a surface Si atom", "note": "Its own record lists a doubt.", "r²SCAN+rVV10": 1.86, "CCSD(T) on a cluster": 2.15, "HSE06-D3(BJ)": 1.96, "rev-vdW-DF2": 1.8, "RPBE": 1.99, "ωB97M-V": 2.1}], "agreement": {"margin": 0.03, "all methods but CCSD(T) on a cluster and RPBE": {"on_each_member's_sign": {"agree": 2, "disagree": 0}, "on_each_pair's_order": {"agree": 1, "disagree": 0}}, "all methods": {"on_each_member's_sign": {"agree": 2, "disagree": 0}, "on_each_pair's_order": {"agree": 0, "disagree": 0, "too_close_to_tell": 1}}, "HSE06-D3(BJ) against r²SCAN+rVV10": {"on_each_member's_sign": {"agree": 2, "disagree": 0}, "on_each_pair's_order": {"agree": 1, "disagree": 0}, "mean_difference": 0.08, "mean_absolute_difference_as_percent_of_the_mean_size": 4.4, "mean_absolute_difference_in_changes_between_members_as_percent_of_their_mean_size": 33.3}, "rev-vdW-DF2 against r²SCAN+rVV10": {"on_each_member's_sign": {"agree": 2, "disagree": 0}, "on_each_pair's_order": {"agree": 1, "disagree": 0}, "mean_difference": -0.09, "mean_absolute_difference_as_percent_of_the_mean_size": 5.0, "mean_absolute_difference_in_changes_between_members_as_percent_of_their_mean_size": 50.0}, "ωB97M-V against r²SCAN+rVV10": {"on_each_member's_sign": {"agree": 2, "disagree": 0}, "on_each_pair's_order": {"agree": 1, "disagree": 0}, "mean_difference": 0.275, "mean_absolute_difference_as_percent_of_the_mean_size": 15.3, "mean_absolute_difference_in_changes_between_members_as_percent_of_their_mean_size": 58.3}, "CCSD(T) on a cluster against r²SCAN+rVV10": {"on_each_member's_sign": {"agree": 2, "disagree": 0}, "on_each_pair's_order": {"agree": 0, "disagree": 0, "too_close_to_tell": 1}, "mean_difference": 0.34, "mean_absolute_difference_as_percent_of_the_mean_size": 18.9, "mean_absolute_difference_in_changes_between_members_as_percent_of_their_mean_size": 83.3}, "RPBE against r²SCAN+rVV10": {"on_each_member's_sign": {"agree": 2, "disagree": 0}, "on_each_pair's_order": {"agree": 1, "disagree": 0}, "mean_difference": 0.08, "mean_absolute_difference_as_percent_of_the_mean_size": 4.4, "mean_absolute_difference_in_changes_between_members_as_percent_of_their_mean_size": 83.3}}}, {"quantity": "the largest rise on the whole way from the reactants to the products, any desorption included, in eV", "methods_and_checks": ["Plane-wave PAW DFT on slabs in the DFT code, with no zero-point terms. A learned potential proposed the structures, r²SCAN+rVV10 converged them, and any other method is a single point on those. This sort of step hasn't been checked against measurements. Where 17 of our saddles' energies from the gas were set against experiments, mostly for small molecules on silicon and metals, r²SCAN+rVV10 was off by 0.38 eV on average (70% of their mean size), and too low in 16. On the same structures the error was 0.30 eV (55%) in rev-vdW-DF2, 0.28 eV (51%) in RPBE. RPBE has no dispersion term, so can put a state that dispersion binds, as it does a large adsorbed molecule, far too high. The methods' agreement is therefore also counted without it. A value “on a cluster” is a hybrid's on the slab, corrected to the named method on a cluster that is cut from it, and so isn't independent of that hybrid's."], "members": [{"member": "Ge, at a surface Ge atom", "note": "Its own record lists a doubt.", "r²SCAN+rVV10": 1.74, "CCSD(T) on a cluster": 2.13, "HSE06-D3(BJ)": 1.8, "rev-vdW-DF2": 1.62, "RPBE": 1.77, "ωB97M-V": 2.05}, {"member": "Si, at a surface Si atom", "note": "Its own record lists a doubt.", "r²SCAN+rVV10": 1.86, "CCSD(T) on a cluster": 2.15, "HSE06-D3(BJ)": 1.96, "rev-vdW-DF2": 1.8, "RPBE": 1.99, "ωB97M-V": 2.1}], "agreement": {"margin": 0.03, "all methods but CCSD(T) on a cluster and RPBE": {"on_each_member's_sign": {"agree": 2, "disagree": 0}, "on_each_pair's_order": {"agree": 1, "disagree": 0}}, "all methods": {"on_each_member's_sign": {"agree": 2, "disagree": 0}, "on_each_pair's_order": {"agree": 0, "disagree": 0, "too_close_to_tell": 1}}, "HSE06-D3(BJ) against r²SCAN+rVV10": {"on_each_member's_sign": {"agree": 2, "disagree": 0}, "on_each_pair's_order": {"agree": 1, "disagree": 0}, "mean_difference": 0.08, "mean_absolute_difference_as_percent_of_the_mean_size": 4.4, "mean_absolute_difference_in_changes_between_members_as_percent_of_their_mean_size": 33.3}, "rev-vdW-DF2 against r²SCAN+rVV10": {"on_each_member's_sign": {"agree": 2, "disagree": 0}, "on_each_pair's_order": {"agree": 1, "disagree": 0}, "mean_difference": -0.09, "mean_absolute_difference_as_percent_of_the_mean_size": 5.0, "mean_absolute_difference_in_changes_between_members_as_percent_of_their_mean_size": 50.0}, "ωB97M-V against r²SCAN+rVV10": {"on_each_member's_sign": {"agree": 2, "disagree": 0}, "on_each_pair's_order": {"agree": 1, "disagree": 0}, "mean_difference": 0.275, "mean_absolute_difference_as_percent_of_the_mean_size": 15.3, "mean_absolute_difference_in_changes_between_members_as_percent_of_their_mean_size": 58.3}, "CCSD(T) on a cluster against r²SCAN+rVV10": {"on_each_member's_sign": {"agree": 2, "disagree": 0}, "on_each_pair's_order": {"agree": 0, "disagree": 0, "too_close_to_tell": 1}, "mean_difference": 0.34, "mean_absolute_difference_as_percent_of_the_mean_size": 18.9, "mean_absolute_difference_in_changes_between_members_as_percent_of_their_mean_size": 83.3}, "RPBE against r²SCAN+rVV10": {"on_each_member's_sign": {"agree": 2, "disagree": 0}, "on_each_pair's_order": {"agree": 1, "disagree": 0}, "mean_difference": 0.08, "mean_absolute_difference_as_percent_of_the_mean_size": 4.4, "mean_absolute_difference_in_changes_between_members_as_percent_of_their_mean_size": 83.3}}}, {"quantity": "the saddle's energy from the gas, in eV", "methods_and_checks": ["Plane-wave PAW DFT on slabs in the DFT code, with no zero-point terms. A learned potential proposed the structures, r²SCAN+rVV10 converged them, and any other method is a single point on those. This sort of step hasn't been checked against measurements. Where 17 of our saddles' energies from the gas were set against experiments, mostly for small molecules on silicon and metals, r²SCAN+rVV10 was off by 0.38 eV on average (70% of their mean size), and too low in 16. On the same structures the error was 0.30 eV (55%) in rev-vdW-DF2, 0.28 eV (51%) in RPBE. RPBE has no dispersion term, so can put a state that dispersion binds, as it does a large adsorbed molecule, far too high. The methods' agreement is therefore also counted without it. A value “on a cluster” is a hybrid's on the slab, corrected to the named method on a cluster that is cut from it, and so isn't independent of that hybrid's."], "members": [{"member": "Ge, at a surface Ge atom", "note": "Its own record lists a doubt.", "r²SCAN+rVV10": 1.67, "CCSD(T) on a cluster": 2.07, "HSE06-D3(BJ)": 1.79, "rev-vdW-DF2": 1.47, "RPBE": 1.74, "ωB97M-V": 1.99}, {"member": "Si, at a surface Si atom", "note": "Its own record lists a doubt.", "r²SCAN+rVV10": 1.83, "CCSD(T) on a cluster": 2.1, "HSE06-D3(BJ)": 1.91, "rev-vdW-DF2": 1.75, "RPBE": 2.01, "ωB97M-V": 2.05}], "agreement": {"margin": 0.03, "all methods but CCSD(T) on a cluster and RPBE": {"on_each_member's_sign": {"agree": 2, "disagree": 0}, "on_each_pair's_order": {"agree": 1, "disagree": 0}}, "all methods": {"on_each_member's_sign": {"agree": 2, "disagree": 0}, "on_each_pair's_order": {"agree": 0, "disagree": 0, "too_close_to_tell": 1}}, "HSE06-D3(BJ) against r²SCAN+rVV10": {"on_each_member's_sign": {"agree": 2, "disagree": 0}, "on_each_pair's_order": {"agree": 1, "disagree": 0}, "mean_difference": 0.1, "mean_absolute_difference_as_percent_of_the_mean_size": 5.7, "mean_absolute_difference_in_changes_between_members_as_percent_of_their_mean_size": 25.0}, "rev-vdW-DF2 against r²SCAN+rVV10": {"on_each_member's_sign": {"agree": 2, "disagree": 0}, "on_each_pair's_order": {"agree": 1, "disagree": 0}, "mean_difference": -0.14, "mean_absolute_difference_as_percent_of_the_mean_size": 8.0, "mean_absolute_difference_in_changes_between_members_as_percent_of_their_mean_size": 75.0}, "ωB97M-V against r²SCAN+rVV10": {"on_each_member's_sign": {"agree": 2, "disagree": 0}, "on_each_pair's_order": {"agree": 1, "disagree": 0}, "mean_difference": 0.27, "mean_absolute_difference_as_percent_of_the_mean_size": 15.4, "mean_absolute_difference_in_changes_between_members_as_percent_of_their_mean_size": 62.5}, "CCSD(T) on a cluster against r²SCAN+rVV10": {"on_each_member's_sign": {"agree": 2, "disagree": 0}, "on_each_pair's_order": {"agree": 0, "disagree": 0, "too_close_to_tell": 1}, "mean_difference": 0.335, "mean_absolute_difference_as_percent_of_the_mean_size": 19.1, "mean_absolute_difference_in_changes_between_members_as_percent_of_their_mean_size": 81.2}, "RPBE against r²SCAN+rVV10": {"on_each_member's_sign": {"agree": 2, "disagree": 0}, "on_each_pair's_order": {"agree": 1, "disagree": 0}, "mean_difference": 0.125, "mean_absolute_difference_as_percent_of_the_mean_size": 7.1, "mean_absolute_difference_in_changes_between_members_as_percent_of_their_mean_size": 68.7}}}, {"quantity": "the adsorption energy, in eV", "methods_and_checks": ["Plane-wave PAW DFT on slabs in the DFT code, with no zero-point terms. A learned potential proposed the structures, r²SCAN+rVV10 converged them, and any other method is a single point on those. This sort of step hasn't been checked against measurements. Where 17 of our saddles' energies from the gas were set against experiments, mostly for small molecules on silicon and metals, r²SCAN+rVV10 was off by 0.38 eV on average (70% of their mean size), and too low in 16. On the same structures the error was 0.30 eV (55%) in rev-vdW-DF2, 0.28 eV (51%) in RPBE. RPBE has no dispersion term, so can put a state that dispersion binds, as it does a large adsorbed molecule, far too high. The methods' agreement is therefore also counted without it. A value “on a cluster” is a hybrid's on the slab, corrected to the named method on a cluster that is cut from it, and so isn't independent of that hybrid's."], "members": [{"member": "Ge, at a surface Ge atom", "note": "Its own record lists a doubt.", "r²SCAN+rVV10": -0.07, "CCSD(T) on a cluster": -0.06, "HSE06-D3(BJ)": -0.01, "rev-vdW-DF2": -0.15, "RPBE": -0.03, "ωB97M-V": -0.06}, {"member": "Si, at a surface Si atom", "note": "Its own record lists a doubt.", "r²SCAN+rVV10": -0.03, "CCSD(T) on a cluster": -0.05, "HSE06-D3(BJ)": -0.05, "rev-vdW-DF2": -0.04, "RPBE": 0.01, "ωB97M-V": -0.05}], "agreement": {"margin": 0.03, "all methods but CCSD(T) on a cluster and RPBE": {"on_each_member's_sign": {"agree": 0, "disagree": 0, "too_close_to_tell": 2}, "on_each_pair's_order": {"agree": 0, "disagree": 1}}, "all methods": {"on_each_member's_sign": {"agree": 0, "disagree": 0, "too_close_to_tell": 2}, "on_each_pair's_order": {"agree": 0, "disagree": 1}}, "HSE06-D3(BJ) against r²SCAN+rVV10": {"on_each_member's_sign": {"agree": 0, "disagree": 0, "too_close_to_tell": 2}, "on_each_pair's_order": {"agree": 0, "disagree": 1}, "mean_difference": 0.02, "mean_absolute_difference_as_percent_of_the_mean_size": 80.0, "mean_absolute_difference_in_changes_between_members_as_percent_of_their_mean_size": 200.0}, "rev-vdW-DF2 against r²SCAN+rVV10": {"on_each_member's_sign": {"agree": 1, "disagree": 0, "too_close_to_tell": 1}, "on_each_pair's_order": {"agree": 1, "disagree": 0}, "mean_difference": -0.045, "mean_absolute_difference_as_percent_of_the_mean_size": 90.0, "mean_absolute_difference_in_changes_between_members_as_percent_of_their_mean_size": 175.0}, "ωB97M-V against r²SCAN+rVV10": {"on_each_member's_sign": {"agree": 1, "disagree": 0, "too_close_to_tell": 1}, "on_each_pair's_order": {"agree": 0, "disagree": 0, "too_close_to_tell": 1}, "mean_difference": -0.005, "mean_absolute_difference_as_percent_of_the_mean_size": 30.0, "mean_absolute_difference_in_changes_between_members_as_percent_of_their_mean_size": 75.0}, "CCSD(T) on a cluster against r²SCAN+rVV10": {"on_each_member's_sign": {"agree": 1, "disagree": 0, "too_close_to_tell": 1}, "on_each_pair's_order": {"agree": 0, "disagree": 0, "too_close_to_tell": 1}, "mean_difference": -0.005, "mean_absolute_difference_as_percent_of_the_mean_size": 30.0, "mean_absolute_difference_in_changes_between_members_as_percent_of_their_mean_size": 75.0}, "RPBE against r²SCAN+rVV10": {"on_each_member's_sign": {"agree": 0, "disagree": 0, "too_close_to_tell": 2}, "on_each_pair's_order": {"agree": 1, "disagree": 0}, "mean_difference": 0.04, "mean_absolute_difference_as_percent_of_the_mean_size": 80.0, "mean_absolute_difference_in_changes_between_members_as_percent_of_their_mean_size": 0.0}}}, {"quantity": "the reaction energy, in eV", "methods_and_checks": ["Plane-wave PAW DFT on slabs in the DFT code, with no zero-point terms. A learned potential proposed the structures, r²SCAN+rVV10 converged them, and any other method is a single point on those. This sort of step hasn't been checked against measurements. Where 17 of our saddles' energies from the gas were set against experiments, mostly for small molecules on silicon and metals, r²SCAN+rVV10 was off by 0.38 eV on average (70% of their mean size), and too low in 16. On the same structures the error was 0.30 eV (55%) in rev-vdW-DF2, 0.28 eV (51%) in RPBE. RPBE has no dispersion term, so can put a state that dispersion binds, as it does a large adsorbed molecule, far too high. The methods' agreement is therefore also counted without it. A value “on a cluster” is a hybrid's on the slab, corrected to the named method on a cluster that is cut from it, and so isn't independent of that hybrid's."], "members": [{"member": "Ge, at a surface Ge atom", "note": "Its own record lists a doubt.", "r²SCAN+rVV10": 0.17, "CCSD(T) on a cluster": 0.08, "HSE06-D3(BJ)": 0.16, "rev-vdW-DF2": 0.11, "RPBE": -0.25, "ωB97M-V": 0.11}, {"member": "Si, at a surface Si atom", "note": "Its own record lists a doubt.", "r²SCAN+rVV10": 0.34, "CCSD(T) on a cluster": 0.28, "HSE06-D3(BJ)": 0.32, "rev-vdW-DF2": 0.3, "RPBE": -0.16, "ωB97M-V": 0.3}], "agreement": {"margin": 0.03, "all methods but CCSD(T) on a cluster and RPBE": {"on_each_member's_sign": {"agree": 2, "disagree": 0}, "on_each_pair's_order": {"agree": 1, "disagree": 0}}, "all methods": {"on_each_member's_sign": {"agree": 0, "disagree": 2}, "on_each_pair's_order": {"agree": 1, "disagree": 0}}, "HSE06-D3(BJ) against r²SCAN+rVV10": {"on_each_member's_sign": {"agree": 2, "disagree": 0}, "on_each_pair's_order": {"agree": 1, "disagree": 0}, "mean_difference": -0.015, "mean_absolute_difference_as_percent_of_the_mean_size": 5.9, "mean_absolute_difference_in_changes_between_members_as_percent_of_their_mean_size": 5.9}, "rev-vdW-DF2 against r²SCAN+rVV10": {"on_each_member's_sign": {"agree": 2, "disagree": 0}, "on_each_pair's_order": {"agree": 1, "disagree": 0}, "mean_difference": -0.05, "mean_absolute_difference_as_percent_of_the_mean_size": 19.6, "mean_absolute_difference_in_changes_between_members_as_percent_of_their_mean_size": 11.8}, "ωB97M-V against r²SCAN+rVV10": {"on_each_member's_sign": {"agree": 2, "disagree": 0}, "on_each_pair's_order": {"agree": 1, "disagree": 0}, "mean_difference": -0.05, "mean_absolute_difference_as_percent_of_the_mean_size": 19.6, "mean_absolute_difference_in_changes_between_members_as_percent_of_their_mean_size": 11.8}, "CCSD(T) on a cluster against r²SCAN+rVV10": {"on_each_member's_sign": {"agree": 2, "disagree": 0}, "on_each_pair's_order": {"agree": 1, "disagree": 0}, "mean_difference": -0.075, "mean_absolute_difference_as_percent_of_the_mean_size": 29.4, "mean_absolute_difference_in_changes_between_members_as_percent_of_their_mean_size": 17.6}, "RPBE against r²SCAN+rVV10": {"on_each_member's_sign": {"agree": 0, "disagree": 2}, "on_each_pair's_order": {"agree": 1, "disagree": 0}, "mean_difference": -0.46, "mean_absolute_difference_as_percent_of_the_mean_size": 180.4, "mean_absolute_difference_in_changes_between_members_as_percent_of_their_mean_size": 47.1}}}]}